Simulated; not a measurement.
{"formula": "AgVP2O7", "space_group": "P2_1/c", "property": "Bader charges", "method": {"name": "r²SCAN+U (U = 1 eV on V), with Bader's analysis of the density", "program": "our DFT code", "known_error": "In our tests on over 100 crystals, our DFT code's and VASP's mean charges of an element differed by 0.01 e in the median, and by about 0.3 e at most, in perchlorates, where our DFT code's match a calculation with all the electrons."}, "notes": ["Sites are numbered by element in the order of the structure's list, and are given only where an element's atoms differ by 0.05 e or more.", "A Bader charge is not an oxidation state: in a salt it's usually smaller, and in an alloy it also counts how the atoms share the space.", "Our own script averages the atoms' charges, and gives any maximum of the density on a bond between two like atoms of a non-metal or metalloid to those atoms.", "The remaining notes are on the crystal's structure and ground state.", "In our tests on oxides, the gap in r²SCAN with a U missed measured ones by 0.5 eV on average, and was about as often too wide as too narrow.", "r²SCAN+U can choose the wrong magnetic order, or give one to a crystal that really has none."], "structure": {"cell": {"a": 7.354, "b": 8.051, "c": 9.603, "beta": 111.98}, "sites": [["Ag", "4e", 0.203, 0.0281, 0.1855], ["V", "4e", 0.2386, 0.0071, 0.7491], ["P", "4e", 0.1747, 0.7077, 0.953], ["P", "4e", 0.4245, 0.2455, 0.0431], ["O", "4e", 0.0346, 0.586, 0.8441], ["O", "4e", 0.1396, 0.6121, 0.4003], ["O", "4e", 0.1873, 0.693, 0.1141], ["O", "4e", 0.318, 0.2047, 0.8778], ["O", "4e", 0.3087, 0.1366, 0.5974], ["O", "4e", 0.3807, 0.6543, 0.9443], ["O", "4e", 0.4913, 0.0898, 0.1416]], "relaxed_in": "r²SCAN+U (U = 1 eV on V)", "starting_structure": "a calculated one from the Materials Project"}, "values": {"mean_charges_e": {"Ag": 0.75, "V": 2.08, "P": 3.88, "O": -1.51}, "charges_of_unlike_sites_e": {"O1": -1.49, "O2": -1.51, "O3": -1.5, "O4": -1.49, "O5": -1.53, "O6": -1.61, "O7": -1.49}, "mean_basin_volumes_Å3": {"Ag": 19.5, "V": 7.9, "P": 2.8, "O": 14.1}}, "ground_state": {"method": "r²SCAN+U", "program": "our DFT code", "energy_above_hull_meV_per_atom": 0, "magnetic_order": "ferromagnetic"}, "run_times": {"this_property": ["Our DFT code, r²SCAN+U single point with Bader charges (44 atoms, 72 k-points, spin-polarised): 89 s on 16 vCPUs (AMD EPYC)."]}}